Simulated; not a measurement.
{"formula": "Ag2PdCr2S6", "space_group": "C2/m", "property": "altermagnetism and spin splitting", "method": {"name": "r²SCAN", "program": "dft", "known_error": "Its classing of a given order agreed with a second analysis for all 137 antiferromagnets in our tests, so it is as sure as the calculated order and structure."}, "notes": ["In the calculated order, spins are opposed in all of the Cr–Cr pairs at 3.27 Å and in none at 3.60 Å. The real crystal's pattern can be another.", "The remaining notes are on the crystal's structure and ground state.", "r²SCAN can choose the wrong magnetic order, or give one to a crystal that really has none."], "caution": "The crystal's structure or ground state is in some doubt; see the notes after the results.", "values": {"is_altermagnet": false, "largest_spin_moment_within_a_sphere_μB": 2.66}, "structure": {"cell": {"a": 6.089, "b": 10.389, "c": 7.16, "beta": 96.99}, "sites": [["Ag", "4g", 0, 0.1507, 0], ["Pd", "2c", 0, 0, 0.5], ["Cr", "4h", 0, 0.3426, 0.5], ["S", "4i", 0.3542, 0, 0.6917], ["S", "8j", 0.1403, 0.1678, 0.3223]], "relaxed_in": "r²SCAN", "starting_structure": "a calculated one from the Alexandria database"}, "ground_state": {"method": "r²SCAN", "program": "dft", "energy_above_hull_meV_per_atom": 52, "magnetic_order": "antiferromagnetic"}, "notes_on_the_results": {"notes": ["It isn't an altermagnet, since a translation takes one spin's atoms to the other's, which makes the two spins' bands the same at every k-point. None of the orders that were searched is one.", "The remaining notes are on the crystal's structure and ground state.", "Without a U, the gap in r²SCAN of a compound with moments on an open d shell can be several times too narrow."]}}